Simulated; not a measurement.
{"formula": "IrPt7", "space_group": "Fm-3m", "property": "Mössbauer parameters", "of": {"nucleus": "193Ir"}, "method": {"name": "r²SCAN", "program": "dft", "known_error": "In our tests its isomer shifts missed 7 measured ones by 0.12 mm/s on average, of a range of 2.5, but none was in an alloy."}, "notes": ["The parameters are for atoms at rest. They are calculated with harder PAW data than usual. Velocities are for the γ ray of 73 keV.", "The isomer shift is against Ir metal, from the density at the nucleus by a straight line that is fitted to the measured shifts of 7 sites. So few sites make the known error itself unsure, and five of them are complex ions, which we calculated in salts of our own choice.", "The values leave out spin–orbit coupling."], "structure": {"cell": {"a": 7.854}, "sites": [["Ir", "4a", 0, 0, 0], ["Pt", "4b", 0.5, 0.5, 0.5], ["Pt", "24d", 0, 0.25, 0.25]], "relaxed_in": "r²SCAN", "starting_structure": "a calculated one from the Alexandria database"}, "values": {"sites": {"Ir": {"isomer_shift_mm_per_s": -0.68, "quadrupole_splitting_mm_per_s": 0}}}, "ground_state": {"method": "r²SCAN", "program": "dft", "energy_above_hull_meV_per_atom": 45, "magnetic_order": "none"}, "notes_on_the_results": {"notes": ["By Löwdin's projections, Ir's d orbitals hold 7.92 electrons. These counts move charge from anions to cations, so they compare only between sites with like neighbours, and to about 0.03 electron."]}, "run_times": {"this_property": ["r²SCAN single point with electric field gradients, 2 runs (8 atoms, 800 eV cutoff): 34 s (12×12×12 k-mesh) and 51 s (15×15×15 k-mesh) on 4 vCPUs (AMD EPYC).", "r²SCAN single point (8 atoms, 1,024 k-points): 12 s on 4 vCPUs (Intel Xeon).", "Together these used 6.5 vCPU-minutes."]}}